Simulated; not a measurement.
{"formula": "Cs2NaAlCl6", "space_group": "Fm-3m", "property": "effective masses", "method": {"name": "r²SCAN+rVV10 without spin–orbit coupling or phonons, as the bare bands' conductivity masses, averaged over each edge's carriers at 300 K", "program": "The DFT code and BoltzTraP2 26.3.1", "known_error": "In our tests against HSE06 with spin–orbit coupling, r²SCAN's mean masses were 8% off for the electrons of 12 semiconductors and 13% off for the holes of nine, which were mostly too light."}, "notes": ["The distance to the next band is the least at one k-point, among the states within 0.1 eV of the edge.", "Spin–orbit coupling splits a degenerate valence top, and in our tests on nine cubic crystals made the holes' density-of-states mass 1.8 times lighter.", "The remaining notes are on the crystal's structure and ground state.", "The gap of a halide in r²SCAN+rVV10 is typically 25 to 35% too narrow, by our tests."], "structure": {"cell": {"a": 10.187}, "sites": [["Cs", "8c", 0.25, 0.25, 0.25], ["Na", "4a", 0, 0, 0], ["Al", "4b", 0.5, 0.5, 0.5], ["Cl", "24e", 0.2704, 0, 0]], "relaxed_in": "r²SCAN+rVV10", "starting_structure": "a calculated one from the Open Quantum Materials Database"}, "values": {"electron_mass_mₑ": 0.46, "electron_density_of_states_mass_mₑ": 0.46, "effective_density_of_conduction_states_at_300_K_per_cm3": 7.7e+18, "conduction_bottom_at": "Γ", "distance_to_the_next_conduction_band_eV": 1.86, "hole_mass_mₑ": 2.4, "hole_density_of_states_mass_mₑ": 8.4, "effective_density_of_valence_states_at_300_K_per_cm3": 6.1e+20, "valence_top_at": "Γ", "distance_to_the_next_valence_band_eV": 0.0}, "ground_state": {"method": "r²SCAN+rVV10", "program": "dft", "energy_above_hull_meV_per_atom": 0, "magnetic_order": "none"}, "notes_on_the_results": {"notes": ["Three bands meet at the valence top, to within 5 meV."]}, "run_times": {"this_property": ["r²SCAN+rVV10 single point with band energies, 2 runs (10 atoms, 4×4×4 k-mesh): 7 s (bands at 5 k-points) and 8 s (bands at 16 k-points) on 4 vCPUs (AMD EPYC).", "r²SCAN+rVV10 single point with band energies, 4 runs (10 atoms, 4×4×4 k-mesh): from 6 s (bands at 84 k-points) to 9 s (bands at 320 k-points) on 16 vCPUs (AMD EPYC), summing to 29 s.", "BoltzTraP2, band interpolation and Boltzmann transport (10 atoms, 7 bands, 211 irreducible k-points): 8 s on 4 vCPUs (Intel Xeon).", "Together these used 9.3 vCPU-minutes."]}}